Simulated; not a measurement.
{"material": "amorphous SiO₂/largely crystalline HfO₂ with an oxide layer of Sc, at 10.9×10¹⁴ cations/cm²", "family": "thinner and thicker dipole layers between amorphous silica and largely crystalline hafnia", "design": {"dopant": "Sc", "codopant": null, "share": 50, "cations": 12}, "added_cations_1e14_per_cm2": {"Sc": 10.88}, "method": "Learned potentials made this structure. NEP89 quenched the two films, and PET-MAD relaxed them, and then, with every mass set to 25 u, melted the middle of the stack at 5000 K, held it at 3200 K for 4.5 ps, cooled it to 1400 K in 9 ps and then to 100 K, and relaxed it. r²SCAN at 500 eV (PAW, Γ point, dipole correction) then relaxed it for up to 12 steps, towards 0.12 eV/Å. Atoms tagged 0 stayed where the potentials put them, and those tagged 2 moved as one body. The undoped stacks' and crystalline oxides' values were calculated beforehand in the DFT code, with the same PAW files. A threshold shift is the vacuum step of a blank, which is the same stack with a layer of HfO₂, less this stack's. The blank's layer has as many cations as this one. What HSE06 adds to the blank is taken from a blank with eight. No cell was tested for whether bonds still join the silica to the hafnia.", "check_against_measurements": "At this dose the method failed its check. With La, Al and Y, mean shifts from the blank were 0.37 V off, where predicting no shift gives 0.29, though the three came out in the measured order. From the stack with no layer, which wasn't the check's zero, they were 0.20 V off. The measured values were interpolated or scaled from other doses, and the other elements and quantities are unchecked at this one. Measured with Sc alone, in other stacks: −0.05 V for a whole film of its oxide, with fixed charge taken out (Adachi et al., ECS Transactions 11(4), 157, 2007).", "limits": "There is no silicon channel, gate metal or fixed charge, and the layer was put at the interface by hand. The potentials have no explicit long-range electrostatics. PET-MAD's energies favour large dipoles more than r²SCAN's do, so it probably exaggerates differences between layers. The slab's free faces can set its gap. The melt's height is fixed by an assumed volume for each oxide, which the added thickness mostly repeats.", "note": "This is one small glass. Its step scatters from glass to glass by 0.6 to 1.2 V, depending on the layer, so only the mean of many is a prediction. A state's shares are as the DFT code divides it among the atoms, and another division would give other shares.", "zero_of_the_shifts": "The blank only adds HfO₂ to HfO₂, which should shift nothing, yet its vacuum step lies 0.41 ± 0.05 V from that of the stack with no layer, for an unknown cause. So the zero of these shifts is unsure by about that much, and those from the blank were mostly more negative than the measured ones. This layer's mean shift is negative from the blank and positive from the stack with no layer, so the calculation doesn't show which way it moves a threshold.", "threshold_shift_of_all_cells_V": {"mean": -0.152, "standard_error": 0.078, "cells": 127, "mean_from_the_stack_with_no_layer": 0.263}, "r2SCAN": {"vacuum_step_hafnia_less_silica_eV": -1.007, "slab_gap_eV": 4.346, "highest_filled_state_shares": {"Si": 0.0, "O": 0.95, "Hf": 0.03, "Sc": 0.02}, "lowest_empty_state_shares": {"Si": 0.0, "O": 0.39, "Hf": 0.6, "Sc": 0.0}, "threshold_shift_V": -0.446, "largest_force_left_eV_per_angstrom": 0.05, "dopants": {"Sc": {"effective_coordination_number": 4.92, "oxygen_bond_angstrom": 2.063, "share_of_its_oxygens_on_Si": 0.37, "share_of_its_oxygens_on_Hf": 0.55}}, "Si_O_Si_bridges": 41, "oxygens_on_one_Si": 14, "O_O_bonds": 0}, "structure_from_the_learned_potentials": {"cell_angstrom": [10.5, 10.5, 30.0], "elements": "Si O Si O O O O O O Si O O Si O O O Si O O O Si O O O Si O O O O O Si O Si Si Si Si Si Si O O O O O Si Si O O O Si O O Si O Si Si O O Si O Si O O O O Si O O O O O Si O O O O Hf O O O O Hf O O Hf O Hf Hf O O O O O Hf O Hf O Hf O Hf Hf Hf O Hf O Hf O Hf O Hf O O Hf O O Hf O Hf O O O O O O Hf Hf Hf Hf O O O O Hf O O O O O O O O O Hf O O O O Sc Sc Sc O O O O Sc O Sc O O Sc O O O Sc Sc O Sc O O O Sc O Sc O Sc", "tags": "110101100111101110000000111110101111000111001001001010011001101110010001122221121222121211112112111212122211222112112211121112211222222211112212111111111111111111111111111111", "positions_angstrom": [[9.288, 1.495, 11.588], [8.342, 1.277, 12.833], [9.562, 9.841, 6.649], [0.08, 7.876, 11.344], [8.583, 8.67, 6.041], [10.442, 5.172, 10.657], [2.917, 6.32, 15.525], [3.155, 3.699, 8.204], [9.185, 4.072, 5.944], [3.435, 4.998, 11.736], [3.474, 0.363, 10.125], [10.154, 0.01, 11.75], [7.879, 8.154, 9.792], [2.905, 9.26, 7.937], [2.751, 8.702, 10.753], [6.334, 2.775, 10.663], [2.53, 9.691, 9.437], [1.441, 1.63, 7.64], [7.373, 2.01, 6.124], [2.531, 6.176, 7.654], [7.741, 3.559, 6.575], [5.068, 5.57, 7.934], [2.299, 7.861, 5.714], [6.284, 1.317, 8.395], [3.471, 9.98, 11.533], [1.304, 2.966, 9.92], [9.11, 9.175, 9.686], [4.48, 3.815, 12.023], [9.006, 9.198, 19.507], [8.574, 0.166, 7.666], [6.247, 8.55, 12.292], [7.752, 3.458, 8.231], [4.102, 6.605, 14.407], [7.221, 2.336, 9.377], [5.814, 2.935, 12.238], [6.432, 0.327, 17.323], [7.122, 0.737, 7.139], [2.515, 6.272, 6.037], [0.587, 4.054, 7.66], [5.476, 5.887, 14.989], [2.929, 0.296, 12.808], [3.511, 5.471, 10.14], [2.121, 0.061, 5.736], [1.067, 1.28, 6.071], [9.698, 6.45, 11.331], [4.037, 5.784, 5.56], [10.129, 0.573, 5.737], [0.958, 9.992, 9.598], [3.575, 5.255, 8.488], [0.416, 9.106, 7.161], [8.572, 1.7, 10.131], [7.108, 8.424, 6.74], [10.3, 2.74, 11.913], [5.492, 5.781, 6.374], [1.964, 9.177, 6.611], [6.879, 8.855, 10.836], [4.168, 8.24, 14.506], [1.657, 3.068, 8.376], [7.347, 8.009, 8.3], [0.723, 3.838, 11.145], [8.404, 6.741, 10.387], [6.373, 9.893, 6.581], [9.326, 6.048, 12.851], [1.956, 4.366, 12.039], [10.395, 9.332, 10.606], [0.985, 2.749, 5.362], [1.237, 5.369, 5.488], [4.81, 9.328, 12.115], [6.233, 7.219, 6.108], [6.572, 4.59, 6.048], [0.334, 4.105, 6.059], [6.381, 7.011, 12.641], [2.081, 4.451, 18.66], [2.312, 8.203, 22.818], [0.55, 3.27, 24.633], [4.061, 7.09, 23.104], [5.807, 5.683, 22.619], [5.762, 6.425, 18.785], [4.098, 1.613, 20.973], [7.566, 0.463, 24.57], [5.595, 0.282, 20.446], [4.057, 3.274, 24.631], [0.556, 0.461, 24.575], [4.055, 1.839, 23.106], [0.545, 1.697, 20.99], [0.561, 7.087, 23.111], [9.29, 5.496, 20.477], [7.553, 3.272, 24.629], [3.967, 8.357, 17.36], [9.328, 6.745, 18.807], [0.998, 8.452, 14.523], [3.719, 9.671, 20.22], [9.304, 4.422, 24.206], [0.8, 9.725, 20.282], [5.793, 5.243, 20.552], [2.3, 0.426, 22.621], [9.474, 0.364, 20.423], [0.56, 4.381, 20.702], [7.632, 2.96, 18.967], [2.303, 4.422, 24.206], [2.314, 0.532, 20.523], [5.805, 2.954, 22.811], [2.104, 4.52, 16.437], [4.054, 5.713, 24.572], [0.551, 1.836, 23.104], [4.068, 8.522, 24.633], [0.393, 8.105, 19.107], [0.447, 6.906, 20.964], [5.806, 4.423, 24.2], [7.561, 8.522, 24.631], [5.812, 8.206, 22.809], [4.249, 7.988, 19.242], [7.652, 4.24, 20.704], [9.304, 5.682, 22.625], [2.24, 5.614, 20.484], [9.738, 1.484, 18.784], [9.314, 9.675, 24.202], [9.315, 8.204, 22.817], [1.022, 8.77, 17.36], [5.77, 3.519, 19.33], [7.566, 6.784, 20.913], [0.566, 8.519, 24.638], [8.622, 0.207, 15.316], [2.518, 8.652, 15.989], [0.622, 3.024, 19.151], [7.557, 1.838, 23.1], [5.814, 9.672, 24.201], [4.152, 6.809, 20.991], [6.059, 8.927, 19.964], [5.809, 0.43, 22.619], [7.552, 5.715, 24.578], [7.561, 7.089, 23.105], [4.058, 0.463, 24.574], [2.302, 2.95, 22.821], [9.31, 0.429, 22.614], [2.298, 5.678, 22.623], [2.296, 7.181, 19.2], [8.937, 8.342, 14.39], [3.871, 4.388, 20.579], [8.344, 5.945, 15.388], [0.555, 5.711, 24.583], [2.313, 9.672, 24.206], [7.52, 1.266, 20.624], [9.304, 2.957, 22.812], [0.406, 5.606, 16.048], [2.288, 1.778, 18.967], [4.734, 10.282, 14.112], [3.843, 3.141, 18.982], [7.294, 5.635, 13.735], [5.373, 0.765, 18.483], [4.096, 4.122, 17.176], [3.672, 6.13, 12.886], [6.008, 0.425, 15.723], [5.659, 5.245, 16.987], [0.525, 0.874, 15.039], [7.478, 9.117, 15.382], [7.604, 1.438, 17.529], [7.266, 4.227, 17.363], [7.413, 1.822, 14.441], [9.339, 4.101, 18.82], [5.529, 1.618, 13.176], [3.185, 0.014, 15.47], [7.551, 7.897, 19.123], [10.122, 9.899, 14.037], [0.495, 3.127, 17.049], [9.205, 4.569, 16.613], [6.905, 3.716, 13.191], [6.632, 9.441, 13.602], [8.758, 2.922, 15.485], [10.174, 6.818, 14.616], [7.008, 9.263, 17.41], [9.714, 1.513, 16.512], [2.468, 3.301, 14.998], [2.247, 1.474, 14.453]]}, "structure_after_r2SCAN": {"cell_angstrom": [10.5, 10.5, 30.0], "elements": "Si O Si O O O O O O Si O O Si O O O Si O O O Si O O O Si O O O O O Si O Si Si Si Si Si Si O O O O O Si Si O O O Si O O Si O Si Si O O Si O Si O O O O Si O O O O O Si O O O O Hf O O O O Hf O O Hf O Hf Hf O O O O O Hf O Hf O Hf O Hf Hf Hf O Hf O Hf O Hf O Hf O O Hf O O Hf O Hf O O O O O O Hf Hf Hf Hf O O O O Hf O O O O O O O O O Hf O O O O Sc Sc Sc O O O O Sc O Sc O O Sc O O O Sc Sc O Sc O O O Sc O Sc O Sc", "tags": "110101100111101110000000111110101111000111001001001010011001101110010001122221121222121211112112111212122211222112112211121112211222222211112212111111111111111111111111111111", "positions_angstrom": [[9.284, 1.572, 11.516], [8.43, 1.314, 12.82], [9.562, 9.841, 6.649], [0.166, 7.947, 11.23], [8.583, 8.67, 6.041], [10.492, 5.257, 10.554], [2.856, 6.686, 15.335], [3.155, 3.699, 8.204], [9.185, 4.072, 5.944], [3.383, 5.132, 11.69], [3.481, 0.601, 9.912], [10.171, 0.113, 11.607], [7.957, 8.237, 9.746], [2.905, 9.26, 7.937], [2.796, 8.984, 10.752], [6.304, 2.93, 10.574], [2.547, 9.86, 9.371], [1.441, 1.63, 7.64], [7.373, 2.01, 6.124], [2.531, 6.176, 7.654], [7.741, 3.559, 6.575], [5.068, 5.57, 7.934], [2.299, 7.861, 5.714], [6.284, 1.317, 8.395], [3.549, 10.322, 11.376], [1.298, 2.976, 9.916], [9.242, 9.157, 9.521], [4.486, 4.015, 11.992], [8.925, 9.623, 19.239], [8.574, 0.166, 7.666], [6.27, 8.804, 12.156], [7.752, 3.458, 8.231], [4.022, 6.936, 14.2], [7.188, 2.369, 9.348], [5.84, 3.17, 12.14], [6.399, 0.686, 17.082], [7.122, 0.737, 7.139], [2.515, 6.272, 6.037], [0.587, 4.054, 7.66], [5.413, 6.245, 14.77], [3.024, 0.682, 12.615], [3.456, 5.551, 10.096], [2.121, 0.061, 5.736], [1.067, 1.28, 6.071], [9.758, 6.543, 11.226], [4.037, 5.784, 5.56], [10.129, 0.573, 5.737], [0.98, 10.138, 9.501], [3.575, 5.255, 8.488], [0.416, 9.106, 7.161], [8.514, 1.724, 10.099], [7.108, 8.424, 6.74], [10.24, 2.856, 11.844], [5.492, 5.781, 6.374], [1.964, 9.177, 6.611], [7.091, 9.094, 10.792], [4.05, 8.568, 14.194], [1.657, 3.068, 8.376], [7.347, 8.009, 8.3], [0.714, 3.91, 11.091], [8.43, 6.81, 10.336], [6.373, 9.893, 6.581], [9.354, 6.187, 12.741], [1.944, 4.412, 12.0], [10.462, 9.408, 10.502], [0.985, 2.749, 5.362], [1.237, 5.369, 5.488], [4.952, 9.74, 11.857], [6.233, 7.219, 6.108], [6.572, 4.59, 6.048], [0.334, 4.105, 6.059], [6.291, 7.238, 12.404], [2.01, 4.868, 18.412], [2.224, 8.651, 22.516], [0.461, 3.718, 24.331], [3.973, 7.538, 22.802], [5.718, 6.131, 22.317], [5.7, 6.837, 18.521], [4.01, 2.052, 20.666], [7.477, 0.911, 24.268], [5.513, 0.7, 20.162], [3.969, 3.722, 24.329], [0.467, 0.909, 24.274], [3.966, 2.287, 22.804], [0.467, 2.139, 20.696], [0.473, 7.535, 22.809], [9.211, 5.928, 20.184], [7.464, 3.721, 24.327], [3.949, 8.699, 17.063], [9.246, 7.171, 18.512], [0.968, 8.808, 14.299], [3.632, 10.107, 19.893], [9.215, 4.87, 23.904], [0.716, 10.164, 19.984], [5.719, 5.657, 20.274], [2.211, 0.874, 22.319], [9.395, 0.787, 20.135], [0.474, 4.824, 20.438], [7.554, 3.372, 18.679], [2.214, 4.87, 23.904], [2.234, 0.956, 20.227], [5.716, 3.402, 22.509], [2.05, 4.891, 16.206], [3.965, 6.162, 24.27], [0.462, 2.284, 22.802], [3.979, 8.97, 24.331], [0.304, 8.539, 18.827], [0.36, 7.352, 20.663], [5.718, 4.872, 23.898], [7.472, 8.97, 24.329], [5.723, 8.654, 22.507], [4.177, 8.411, 18.961], [7.582, 4.671, 20.412], [9.216, 6.13, 22.323], [2.164, 6.05, 20.191], [9.666, 1.904, 18.508], [9.226, 10.123, 23.9], [9.226, 8.652, 22.516], [0.951, 9.222, 17.094], [5.699, 3.926, 19.068], [7.486, 7.214, 20.635], [0.477, 8.967, 24.336], [8.659, 0.452, 15.259], [2.462, 9.038, 15.742], [0.548, 3.453, 18.9], [7.468, 2.286, 22.798], [5.725, 10.12, 23.899], [4.062, 7.241, 20.694], [5.979, 9.346, 19.724], [5.72, 0.878, 22.317], [7.464, 6.163, 24.276], [7.472, 7.538, 22.803], [3.969, 0.911, 24.272], [2.214, 3.398, 22.519], [9.221, 0.877, 22.312], [2.209, 6.126, 22.321], [2.216, 7.617, 18.912], [8.92, 8.678, 14.032], [3.797, 4.822, 20.311], [8.261, 6.418, 15.209], [0.467, 6.159, 24.281], [2.224, 10.12, 23.904], [7.438, 1.696, 20.331], [9.215, 3.405, 22.511], [0.345, 5.988, 15.825], [2.203, 2.191, 18.672], [4.745, 10.576, 13.948], [3.776, 3.536, 18.746], [7.258, 5.939, 13.563], [5.303, 1.137, 18.198], [4.031, 4.509, 16.95], [3.561, 6.349, 12.735], [6.011, 0.756, 15.49], [5.583, 5.64, 16.762], [0.523, 1.292, 14.777], [7.545, 9.331, 15.229], [7.53, 1.832, 17.271], [7.195, 4.608, 17.075], [7.413, 2.083, 14.342], [9.271, 4.519, 18.536], [5.611, 1.858, 13.069], [3.172, 0.375, 15.255], [7.471, 8.316, 18.872], [10.068, 10.282, 13.851], [0.457, 3.532, 16.798], [9.15, 4.954, 16.362], [6.954, 3.972, 13.031], [6.573, 9.596, 13.54], [8.745, 3.264, 15.267], [10.173, 7.191, 14.38], [6.951, 9.622, 17.208], [9.762, 1.879, 16.29], [2.482, 3.675, 14.786], [2.263, 1.856, 14.225]]}, "run_times": ["melt and quench of 2 cells with the learned potential PET-MAD, 64 runs (174 atoms): 2,165 to 7,647 s each on 4 vCPUs (AMD EPYC, Intel Xeon).", "r²SCAN relaxation, 128 runs (174 atoms): 92 to 1,336 s each on 16 vCPUs (AMD EPYC, Intel Xeon).", "HSE06 single point, 4 runs (174 atoms): 486 to 856 s each on 16 vCPUs (AMD EPYC, Intel Xeon)."]}